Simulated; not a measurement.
{"material": "amorphous AlTaO₄ on monolayer WS₂", "family": "amorphous insulators on monolayer channels", "design": {"channel": "WS2", "host": "Ta", "guest": "Al", "share": 0.5, "nitrogen": 0}, "what": "one periodic stack of amorphous AlTaO₄ and monolayer WS₂, with two interfaces", "formula": "Al20Ta20W12H8O84S24", "method": "A stack is periodic, with one perfect trigonal prismatic sheet of 12 formula units between the two faces of a film of the insulator. The film was melted and quenched alone by the learned potential PET-MAD, with every mass set to 25 u, and four hydrogens on each face, which extra anions balance (two H₂O in an oxide). Restraints kept it within 21 Å, the anions apart, and each hydrogen on an anion near its face. That potential, with D3's dispersion, laid the sheet on the film and set the stack's height. Then r²SCAN+rVV10 relaxed its atoms for up to about eight steps at Γ, and r²SCAN at one other k-point lined up the sheet and the film's middle by the potentials at their atoms. The insulator's edges are medians over 6 cells of the glass alone, which PET-MAD quenched and r²SCAN relaxed. They are from PBE0 with 1/ε∞ of exact exchange, in one snapshot of PET-MAD's zero-point and 300 K vibrations. The sheet is cut from the 2H crystal, as r²SCAN+rVV10 relaxes that. Its edges are the free sheet's in HSE06, each moved as spin–orbit coupling moves r²SCAN's. The code is our DFT code, but for the crystal, the spin–orbit shifts and the glass's ε∞, which are VASP's.", "check_against_measurements": {"summary": "This method failed its check, against 20 barriers for holes by photoemission on MoS₂ and WS₂ of one or more layers. A change of insulator was 1.31 eV off (root mean square), where 0.5 was allowed and predicting no change gives 1.28. The values were 1.0 eV off, and the worst, one each of TiO₂ and ZnO, 2.5 eV. Three changes of channel on silica were 0.95 eV off, against 0.57. Six conduction edges by internal photoemission were from 0.4 eV too low to 1.4 eV too high. These figures are from before hydrogen was tethered to the anions in the melt. The channel's gap, which the barrier for electrons subtracts, is unchecked, as are the density, the permittivity and the bonds.", "properties": {}}, "caveats": ["The barriers rest on the dipoles of the film's faces, which the potential and the assumed amount of hydrogen set, and the standard errors leave that out. The potential feels no long-range field, and nothing keeps a film unpolarised. So a stack's barriers are for the film's middle, between faces whose own can differ by 2 eV. An insulator that is grown on a sheet may meet it quite differently, and its screening of the sheet's gap isn't included.", "A stack has a gap if r²SCAN gives it over 0.3 eV at its one k-point. The others are averaged in, and the mean is unsound if they are the majority.", "By our own rule, a cell is partly crystallised if its cations' strongest Bragg peak is over half a perfect crystal's. Glassy ones have 0.15 to 0.4 of it, and some lie between.", "The hybrid's gaps of these glasses can miss those of real films by about 2 eV either way. Silica's is 9.9 eV against a measured 8.9 (Afanas'ev and Stesmans, 2000).", "The quick quench leaves defects in some films, such as molecules of water, or silicon with under four anions."], "against_photoemission": "This very pair wasn't compared. In the check's Al₂O₃ on monolayer WS₂, the barrier for holes is 0.32 eV above one group's measured value. This design may miss by another amount.", "this_stack": {"electron_barrier_ev": 0.797, "hole_barrier_ev": 3.474, "r2scan_gap_at_one_k_point_ev": 2.178}, "mean_of_all_stacks": {"electron_barrier_ev": 1.162, "hole_barrier_ev": 3.11, "percent_with_a_gap": 100.0}, "partly_crystallised": false, "strongest_bragg_peak_of_the_cations": 0.31, "closest_pair_across_without_hydrogen": {"atoms": "S–O", "angstrom": 2.97}, "hydrogens_on_no_anion": 0, "oxygens_with_two_or_more_hydrogens": 1, "quench_ps": 14.7, "structure_from_learned_potential": {"lattice_angstrom": [[10.97, 0.0, 0.0], [-5.485, 9.5, 0.0], [0.0, 0.0, 26.888]], "sites_fractional": [["W", 0.167, 0.6577, 0.0591], ["S", 0.8331, 0.3234, 0.0004], ["S", 0.8343, 0.3257, 0.1152], ["W", 0.3328, 0.9902, 0.0591], ["S", 0.0003, 0.6584, 0.0009], ["S", 0.9996, 0.6562, 0.1171], ["W", 0.1661, 0.1568, 0.0594], ["S", 0.8312, 0.8214, 0.0026], ["S", 0.8331, 0.8238, 0.1182], ["W", 0.3329, 0.4908, 0.0593], ["S", 0.9991, 0.1557, 0.0016], ["S", 0.9996, 0.1583, 0.1172], ["W", 0.4994, 0.8241, 0.0595], ["S", 0.1672, 0.4913, 0.0008], ["S", 0.1657, 0.491, 0.117], ["W", 0.4993, 0.3232, 0.0592], ["S", 0.1646, 0.9897, 0.0013], ["S", 0.1662, 0.9903, 0.1174], ["W", 0.6653, 0.6566, 0.0602], ["S", 0.3324, 0.3233, 0.0013], ["S", 0.333, 0.3238, 0.1173], ["W", 0.8323, 0.9894, 0.0597], ["S", 0.5001, 0.6575, 0.0015], ["S", 0.4983, 0.6573, 0.118], ["W", 0.6662, 0.1565, 0.0588], ["S", 0.3335, 0.8241, 0.001], ["S", 0.3323, 0.8241, 0.1173], ["W", 0.8336, 0.4912, 0.0584], ["S", 0.4995, 0.1569, 0.0011], ["S", 0.5005, 0.1574, 0.1171], ["W", 0.999, 0.823, 0.0597], ["S", 0.6656, 0.491, 0.0013], ["S", 0.6668, 0.4891, 0.1171], ["W", 0.0008, 0.3245, 0.0585], ["S", 0.6673, 0.9894, 0.0014], ["S", 0.6665, 0.9918, 0.1176], ["Al", 0.6095, 0.3735, 0.8525], ["O", 0.5165, 0.2126, 0.6179], ["O", 0.9127, 0.7219, 0.6951], ["O", 0.7665, 0.9469, 0.715], ["O", 0.0948, 0.2481, 0.7817], ["Al", 0.8466, 0.4646, 0.4386], ["O", 0.8894, 0.9631, 0.9122], ["O", 0.453, 0.6699, 0.5826], ["O", 0.4168, 0.3532, 0.4286], ["O", 0.7981, 0.5005, 0.8651], ["Ta", 0.6964, 0.0697, 0.5007], ["Al", 0.1425, 0.6221, 0.4758], ["O", 0.6032, 0.044, 0.7792], ["Al", 0.9398, 0.9809, 0.5519], ["O", 0.1685, 0.0331, 0.6549], ["Al", 0.9078, 0.5132, 0.8126], ["O", 0.5829, 0.22, 0.7143], ["O", 0.9892, 0.4523, 0.4656], ["Al", 0.6002, 0.8201, 0.3161], ["Ta", 0.0148, 0.2895, 0.4337], ["O", 0.1142, 0.4494, 0.7193], ["O", 0.8564, 0.2245, 0.7381], ["Ta", 0.5151, 0.5791, 0.5348], ["O", 0.0307, 0.1968, 0.6727], ["O", 0.7106, 0.4836, 0.2471], ["Al", 0.3371, 0.7081, 0.3709], ["O", 0.536, 0.9703, 0.6014], ["O", 0.1997, 0.6332, 0.3306], ["O", 0.7723, 0.2423, 0.2149], ["O", 0.8123, 0.1763, 0.4495], ["O", 0.7933, 0.9884, 0.5283], ["Ta", 0.962, 0.3358, 0.6713], ["O", 0.9439, 0.5061, 0.6583], ["O", 0.4962, 0.1944, 0.8795], ["O", 0.7636, 0.956, 0.3358], ["O", 0.5029, 0.7119, 0.3701], ["O", 0.342, 0.2082, 0.7258], ["O", 0.2341, 0.9218, 0.2979], ["Al", 0.355, 0.8608, 0.448], ["Ta", 0.5396, 0.3345, 0.3861], ["O", 0.8937, 0.9059, 0.6117], ["O", 0.6597, 0.4729, 0.6753], ["Ta", 0.2167, 0.812, 0.7947], ["O", 0.0104, 0.4336, 0.8242], ["O", 0.7005, 0.1983, 0.5447], ["Ta", 0.0736, 0.58, 0.5942], ["Al", 0.0468, 0.8544, 0.2917], ["Ta", 0.1996, 0.0245, 0.732], ["O", 0.25, 0.6615, 0.7836], ["O", 0.2881, 0.6723, 0.4365], ["Al", 0.0275, 0.5085, 0.3413], ["Ta", 0.501, 0.2985, 0.6747], ["Ta", 0.4174, 0.7912, 0.6217], ["O", 0.7848, 0.2196, 0.6434], ["O", 0.5587, 0.1524, 0.281], ["O", 0.1982, 0.6681, 0.2186], ["O", 0.1719, 0.3339, 0.4706], ["O", 0.2264, 0.0963, 0.4779], ["Al", 0.2964, 0.275, 0.4776], ["O", 0.481, 0.8743, 0.3003], ["Ta", 0.9182, 0.9609, 0.3672], ["Ta", 0.5522, 0.0597, 0.8422], ["O", 0.401, 0.3897, 0.5287], ["Al", 0.8313, 0.5388, 0.6978], ["O", 0.0286, 0.873, 0.4072], ["Ta", 0.5221, 0.5826, 0.8264], ["Ta", 0.6703, 0.5603, 0.3062], ["O", 0.838, 0.0059, 0.8156], ["O", 0.5348, 0.6503, 0.4723], ["O", 0.8572, 0.6197, 0.4636], ["O", 0.3635, 0.9065, 0.8433], ["Ta", 0.4159, 0.9997, 0.3198], ["O", 0.6378, 0.7376, 0.8675], ["O", 0.4919, 0.4214, 0.3252], ["O", 0.0705, 0.4065, 0.6107], ["Al", 0.6059, 0.6766, 0.4121], ["O", 0.7819, 0.8108, 0.4127], ["O", 0.0303, 0.6953, 0.8125], ["Ta", 0.1645, 0.1869, 0.63], ["Al", 0.8638, 0.6802, 0.5238], ["O", 0.3224, 0.4861, 0.8262], ["O", 0.383, 0.8911, 0.3842], ["O", 0.2435, 0.8778, 0.7261], ["O", 0.9202, 0.4145, 0.2907], ["O", 0.8269, 0.4499, 0.7536], ["Al", 0.7064, 0.2402, 0.7582], ["Al", 0.6368, 0.1584, 0.606], ["O", 0.0346, 0.9991, 0.3126], ["O", 0.6718, 0.337, 0.4332], ["O", 0.6496, 0.0036, 0.8821], ["O", 0.9406, 0.565, 0.3853], ["O", 0.1795, 0.6035, 0.5375], ["O", 0.4405, 0.145, 0.3675], ["O", 0.1865, 0.8111, 0.4744], ["O", 0.6307, 0.6975, 0.2842], ["Al", 0.1092, 0.9238, 0.4666], ["Ta", 0.8534, 0.8468, 0.6764], ["Ta", 0.1606, 0.4544, 0.7873], ["O", 0.664, 0.7194, 0.6727], ["Al", 0.7518, 0.9194, 0.872], ["Al", 0.8781, 0.6948, 0.3976], ["O", 0.6996, 0.389, 0.3351], ["O", 0.1933, 0.9871, 0.7994], ["O", 0.3485, 0.3295, 0.639], ["O", 0.8806, 0.7279, 0.3282], ["Ta", 0.7334, 0.33, 0.2704], ["O", 0.5814, 0.462, 0.8015], ["O", 0.2268, 0.7421, 0.6246], ["O", 0.5507, 0.6949, 0.7711], ["O", 0.6964, 0.625, 0.5492], ["O", 0.4583, 0.7899, 0.6867], ["O", 0.0903, 0.1446, 0.5662], ["O", 0.0461, 0.3793, 0.3751], ["O", 0.0143, 0.7839, 0.2325], ["O", 0.9995, 0.1207, 0.4072], ["O", 0.5302, 0.4576, 0.889], ["O", 0.9723, 0.8657, 0.5155], ["O", 0.0021, 0.9834, 0.7309], ["Ta", 0.9221, 0.0974, 0.7594], ["O", 0.6734, 0.5694, 0.3863], ["O", 0.9413, 0.6109, 0.5634], ["Al", 0.5979, 0.7905, 0.7176], ["O", 0.5101, 0.9465, 0.4821], ["O", 0.676, 0.2679, 0.8218], ["H", 0.8676, 0.2702, 0.206], ["H", 0.217, 0.6597, 0.2532], ["H", 0.9203, 0.7154, 0.223], ["H", 0.1389, 0.7106, 0.22], ["H", 0.4214, 0.1684, 0.9032], ["H", 0.5449, 0.4858, 0.9234], ["H", 0.9787, 0.0412, 0.9025], ["H", 0.8217, 0.5896, 0.8801]]}, "structure_after_r2scan": {"lattice_angstrom": [[10.97, 0.0, 0.0], [-5.485, 9.5, 0.0], [0.0, 0.0, 26.888]], "sites_fractional": [["W", 0.2129, 0.6017, 0.0573], ["S", 0.8795, 0.2674, 0.9983], ["S", 0.8821, 0.2687, 0.114], ["W", 0.3794, 0.9345, 0.0576], ["S", 0.0468, 0.6023, 0.9985], ["S", 0.0453, 0.6004, 0.1155], ["W", 0.2129, 0.1008, 0.0577], ["S", 0.8796, 0.7678, 0.999], ["S", 0.8792, 0.7677, 0.1158], ["W", 0.3792, 0.4346, 0.0574], ["S", 0.0468, 0.1004, 0.9991], ["S", 0.0462, 0.1017, 0.1156], ["W", 0.5456, 0.7687, 0.0578], ["S", 0.2141, 0.4358, 0.9985], ["S", 0.2127, 0.4348, 0.1156], ["W", 0.5463, 0.2678, 0.0574], ["S", 0.2128, 0.9346, 0.9991], ["S", 0.2127, 0.934, 0.1161], ["W", 0.7133, 0.6014, 0.0573], ["S", 0.379, 0.2671, 0.9991], ["S", 0.3798, 0.2681, 0.1159], ["W", 0.8792, 0.9343, 0.0573], ["S", 0.5464, 0.6025, 0.9997], ["S", 0.5462, 0.6013, 0.1158], ["W", 0.7126, 0.1011, 0.0571], ["S", 0.3797, 0.7686, 0.999], ["S", 0.3788, 0.7678, 0.1161], ["W", 0.8799, 0.4352, 0.0565], ["S", 0.5457, 0.1008, 0.999], ["S", 0.5463, 0.1013, 0.1158], ["W", 0.0459, 0.7676, 0.0575], ["S", 0.7121, 0.4345, 0.9985], ["S", 0.7138, 0.4351, 0.1153], ["W", 0.0478, 0.2684, 0.0565], ["S", 0.7119, 0.9338, 0.9995], ["S", 0.713, 0.9352, 0.116], ["Al", 0.6003, 0.3895, 0.8549], ["O", 0.5038, 0.2317, 0.6198], ["O", 0.9044, 0.7381, 0.6964], ["O", 0.7532, 0.9546, 0.7169], ["O", 0.0809, 0.2619, 0.7808], ["Al", 0.8336, 0.4804, 0.4383], ["O", 0.8692, 0.9364, 0.9082], ["O", 0.4413, 0.6866, 0.5824], ["O", 0.4026, 0.3704, 0.4295], ["O", 0.7883, 0.5211, 0.8657], ["Ta", 0.6849, 0.0867, 0.5017], ["Al", 0.1317, 0.6381, 0.4757], ["O", 0.5898, 0.0613, 0.783], ["Al", 0.9318, 0.9993, 0.5522], ["O", 0.1567, 0.0513, 0.6574], ["Al", 0.8977, 0.5307, 0.814], ["O", 0.5706, 0.236, 0.7165], ["O", 0.9767, 0.47, 0.4657], ["Al", 0.5873, 0.8369, 0.3172], ["Ta", 0.0018, 0.3063, 0.4336], ["O", 0.096, 0.4617, 0.7191], ["O", 0.8388, 0.2363, 0.7386], ["Ta", 0.5024, 0.5928, 0.5356], ["O", 0.0136, 0.2082, 0.6735], ["O", 0.6973, 0.5044, 0.2481], ["Al", 0.328, 0.7314, 0.3694], ["O", 0.5149, 0.9859, 0.5997], ["O", 0.1858, 0.6518, 0.3311], ["O", 0.7495, 0.2755, 0.2095], ["O", 0.7996, 0.1953, 0.4507], ["O", 0.7858, 0.0098, 0.5299], ["Ta", 0.9427, 0.3454, 0.6716], ["O", 0.9248, 0.5149, 0.6584], ["O", 0.4882, 0.2121, 0.8828], ["O", 0.7509, 0.9726, 0.3368], ["O", 0.4917, 0.73, 0.3714], ["O", 0.3306, 0.2263, 0.7287], ["O", 0.2209, 0.942, 0.2987], ["Al", 0.3438, 0.8773, 0.4487], ["Ta", 0.5246, 0.3521, 0.3862], ["O", 0.8907, 0.9263, 0.6122], ["O", 0.6471, 0.4906, 0.6784], ["Ta", 0.2097, 0.828, 0.7961], ["O", 0.9989, 0.4491, 0.8248], ["O", 0.6877, 0.2162, 0.5452], ["Ta", 0.0584, 0.5903, 0.5936], ["Al", 0.0334, 0.8709, 0.2922], ["Ta", 0.189, 0.0421, 0.7346], ["O", 0.2394, 0.6764, 0.7827], ["O", 0.2762, 0.6906, 0.4357], ["Al", 0.0143, 0.5254, 0.3411], ["Ta", 0.4894, 0.3159, 0.6774], ["Ta", 0.402, 0.8057, 0.6208], ["O", 0.7653, 0.2273, 0.6439], ["O", 0.55, 0.1667, 0.2826], ["O", 0.2012, 0.699, 0.2192], ["O", 0.1576, 0.3504, 0.4713], ["O", 0.2124, 0.1125, 0.4783], ["Al", 0.2822, 0.2917, 0.4784], ["O", 0.4614, 0.8839, 0.3035], ["Ta", 0.9056, 0.9765, 0.3677], ["Ta", 0.5435, 0.0761, 0.847], ["O", 0.3864, 0.4033, 0.5298], ["Al", 0.8201, 0.5548, 0.6993], ["O", 0.0161, 0.888, 0.4078], ["Ta", 0.5046, 0.5879, 0.8241], ["Ta", 0.6563, 0.5793, 0.307], ["O", 0.8253, 0.0246, 0.8175], ["O", 0.5213, 0.6646, 0.4733], ["O", 0.8449, 0.6355, 0.4638], ["O", 0.354, 0.9221, 0.8455], ["Ta", 0.4024, 0.0177, 0.3203], ["O", 0.6126, 0.7496, 0.8622], ["O", 0.4772, 0.4416, 0.3268], ["O", 0.052, 0.4153, 0.6107], ["Al", 0.5935, 0.6939, 0.4131], ["O", 0.7696, 0.8284, 0.4141], ["O", 0.0233, 0.712, 0.8133], ["Ta", 0.1522, 0.2038, 0.6313], ["Al", 0.851, 0.6955, 0.524], ["O", 0.3053, 0.495, 0.8259], ["O", 0.3708, 0.9122, 0.3854], ["O", 0.2356, 0.8973, 0.7278], ["O", 0.9058, 0.43, 0.2909], ["O", 0.8161, 0.4665, 0.7551], ["Al", 0.6919, 0.2537, 0.7611], ["Al", 0.6193, 0.1724, 0.6058], ["O", 0.0218, 0.0161, 0.3131], ["O", 0.6584, 0.3537, 0.4326], ["O", 0.6414, 0.017, 0.8853], ["O", 0.9254, 0.5804, 0.3847], ["O", 0.1675, 0.617, 0.5376], ["O", 0.4244, 0.163, 0.3676], ["O", 0.1749, 0.8272, 0.4755], ["O", 0.617, 0.716, 0.2844], ["Al", 0.0971, 0.9393, 0.467], ["Ta", 0.8479, 0.8646, 0.6767], ["Ta", 0.1459, 0.4677, 0.7869], ["O", 0.6597, 0.7376, 0.669], ["Al", 0.7363, 0.9269, 0.8721], ["Al", 0.8643, 0.7111, 0.3981], ["O", 0.6834, 0.4069, 0.3348], ["O", 0.1824, 0.0025, 0.8016], ["O", 0.335, 0.3475, 0.6423], ["O", 0.8661, 0.7475, 0.3295], ["Ta", 0.7208, 0.35, 0.2699], ["O", 0.5648, 0.4651, 0.8015], ["O", 0.2089, 0.7488, 0.6259], ["O", 0.5308, 0.6877, 0.7652], ["O", 0.6841, 0.6392, 0.5497], ["O", 0.4505, 0.8061, 0.685], ["O", 0.0838, 0.1615, 0.5666], ["O", 0.0321, 0.3956, 0.3749], ["O", 0.0017, 0.7935, 0.2347], ["O", 0.9848, 0.1363, 0.4081], ["O", 0.5191, 0.4748, 0.8887], ["O", 0.9601, 0.8814, 0.5158], ["O", 0.9903, 0.9984, 0.7332], ["Ta", 0.9062, 0.1105, 0.7604], ["O", 0.661, 0.5869, 0.3873], ["O", 0.9291, 0.6266, 0.5635], ["Al", 0.5854, 0.7965, 0.7151], ["O", 0.4997, 0.9611, 0.4826], ["O", 0.6693, 0.2847, 0.825], ["H", 0.8359, 0.2853, 0.1965], ["H", 0.2183, 0.6854, 0.2535], ["H", 0.9096, 0.7245, 0.2235], ["H", 0.133, 0.7307, 0.2219], ["H", 0.4154, 0.1896, 0.9072], ["H", 0.5302, 0.5109, 0.9222], ["H", 0.9648, 0.0076, 0.9019], ["H", 0.8146, 0.6078, 0.8831]]}, "definitions": "The barrier for holes is the channel's valence edge less the insulator's, and that for electrons is the insulator's conduction edge less the channel's. By our own rule, the glass's valence edge passes over one filled level for every 20 anions, which in oxides usually puts it 0.2 to 0.7 eV under the highest, and with nitrogen can put it further. Its conduction edge passes over up to as many empty levels that are spread over fewer than ten atoms.", "run_times": ["r²SCAN and HSE06 on the channel in our DFT code, 2 runs (3 to 12 atoms): 22 to 28 s each on 16 vCPUs (AMD EPYC, Intel Xeon).", "melt, quench and vibrations of the glass with PET-MAD, 6 runs (108 atoms): 1,697 to 1,790 s each on 4 vCPUs (AMD EPYC).", "r²SCAN relaxation of the glass in our DFT code, 6 runs (108 atoms): 125 to 575 s each on 16 vCPUs (AMD EPYC).", "levels of the glass in our DFT code, once with HSE06 and twice with dielectric-dependent PBE0, 6 runs (108 atoms): 189 to 618 s each on 16 vCPUs (AMD EPYC, Intel Xeon).", "melt and quench of the film with PET-MAD, 16 runs (132 atoms): 754 to 1,590 s each on 4 vCPUs (Intel Xeon).", "relaxation of the sheet on the film with PET-MAD and D3, 16 runs (168 atoms): 321 to 772 s each on 4 vCPUs (AMD EPYC).", "r²SCAN+rVV10 relaxation of the stack in our DFT code, 16 runs (168 atoms): 78 to 304 s each on 16 vCPUs (AMD EPYC, Intel Xeon)."]}